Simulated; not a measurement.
{"formula": "Ca2Ru2B2C", "space_group": "C2/m", "property": "orbital make-up of the electronic states", "method": {"name": "r²SCAN, with Löwdin's projections of the states", "program": "our DFT code", "known_error": "In our tests on 61 crystals, our DFT code and VASP agreed within 0.05 eV on a centre and 1 point on a share nine times in ten, but another choice of orbitals often changes a share by 10 to 60% of itself, and typically moves a centre by 0.1 eV, or by 0.3 for an early metal's d and 0.7 for a metal's p."}, "notes": ["Our DFT code projects the states on free atoms' orbitals, made orthogonal by Löwdin's method, and our own script averages over energy, so counts and shares are approximate.", "A shell's centre is the mean energy of the middle 80% of its filled states, over all its element's atoms, and its marks are the means around their 10% and 90% points. Its count includes its share of the bonds, so a formally empty shell has one too.", "Energies are from the Fermi level, and states are counted down to −12 eV, or −17 for B 2p and C 2p. A shell may have gaps between its marks, so its centre is a mean and needn't be a level. Weight in a distant band can pull a mark far out, and the centre too.", "Densities of states are of both spins, and are converged to about 5%, except beside narrow peaks and in dips. Those at the Fermi level are averaged over about 0.1 eV, so beside a steep edge they take in its tail.", "The rest of the states lies in shells that aren't named, such as most elements' outer s, or in no orbital, as between the atoms. Most metals' empty p shells aren't projected on, so their neighbours' counts and shares take in part of that weight.", "The empty d shell of Ca is projected on for the shares, and not for the counts.", "The d shell of Ca is wide enough to take in part of the neighbours' states, so its weight at the Fermi level can be too high."], "structure": {"cell": {"a": 10.8, "b": 3.752, "c": 6.76, "beta": 126.65}, "sites": [["Ca", "4i", 0.4322, 0, 0.6784], ["Ru", "4i", 0.1994, 0, 0.0882], ["B", "4i", 0.2039, 0, 0.7781], ["C", "2a", 0, 0, 0]], "relaxed_in": "r²SCAN", "starting_structure": "a calculated one from the Alexandria database"}, "values": {"filled_shells": {"Ru 4d": {"electrons_per_atom": 7.2, "centre_eV": -3.6, "lower_mark_eV": -6.5, "upper_mark_eV": -1.2}, "B 2p": {"electrons_per_atom": 2.6, "centre_eV": -2.95, "lower_mark_eV": -5.0, "upper_mark_eV": -0.8}, "C 2p": {"electrons_per_atom": 3.3, "centre_eV": -4.17, "lower_mark_eV": -5.5, "upper_mark_eV": -1.5}}, "states_at_the_fermi_level_per_eV_per_atom": 0.56, "mean_states_per_eV_per_atom_in_ranges_from_the_fermi_level": {"−1.5 to 0 eV": 0.38, "−0.3 to 0 eV": 0.37, "0 to 0.3 eV": 0.49, "0 to 1.5 eV": 0.37}, "shares_at_the_fermi_level_percent": {"Ru 4d": 42, "Ca 3d": 23, "B 2p": 18, "C 2p": 6, "the rest": 11}, "states_at_the_fermi_level_per_eV_per_atom_of_its_element": {"Ca 3d": 0.45, "Ru 4d": 0.83, "B 2p": 0.35, "C 2p": 0.26}}, "ground_state": {"method": "r²SCAN", "program": "our DFT code", "energy_above_hull_meV_per_atom": 36, "magnetic_order": "none"}, "notes_on_the_results": {"notes": ["Within 1.5 eV of the Fermi level the density of states, per eV and atom and averaged over about 0.1 eV, is highest (0.59) at −1.35 eV. Within 1.5 eV of the Fermi level it is lowest (0.24) at +0.85 eV."]}, "run_times": {"this_property": ["Our DFT code, r²SCAN single point with density of states, 2 runs (7 atoms, 11×11×11 k-mesh, 20×20×20 k-mesh for the density of states): 43 to 45 s each on 16 vCPUs (AMD EPYC).", "Of these, the runs added for the analysis of the shells (methods run: r²SCAN) used 12 vCPU-minutes.", "Of these, the runs added for the analysis of the Fermi level (methods run: r²SCAN) used 11 vCPU-minutes.", "A calculation may also rest on runs that weren't added for it."]}}